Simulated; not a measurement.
{"formula": "BaPd2SbP", "space_group": "I4/mmm", "property": "orbital make-up of the electronic states", "method": {"name": "r²SCAN, with Löwdin's projections of the states", "program": "our DFT code", "known_error": "In our tests on 61 crystals, our DFT code and VASP agreed within 0.05 eV on a centre and 1 point on a share nine times in ten, but another choice of orbitals often changes a share by 10 to 60% of itself, and typically moves a centre by 0.1 eV, or by 0.3 for an early metal's d and 0.7 for a metal's p."}, "notes": ["Our DFT code projects the states on free atoms' orbitals, made orthogonal by Löwdin's method, and our own script averages over energy, so counts and shares are approximate.", "A shell's centre is the mean energy of the middle 80% of its filled states, over all its element's atoms, and its marks are the means around their 10% and 90% points. Its count includes its share of the bonds, so a formally empty shell has one too.", "Energies are from the Fermi level, and states are counted down to −12 eV, or −17 for Ba 5p, Sb 5s, Sb 5p and P 3p. A shell may have gaps between its marks, so its centre is a mean and needn't be a level. Weight in a distant band can pull a mark far out, and the centre too.", "Densities of states are of both spins, and are converged to about 5%, except beside narrow peaks and in dips. Those at the Fermi level are averaged over about 0.1 eV, so beside a steep edge they take in its tail.", "The rest of the states lies in shells that aren't named, such as most elements' outer s, or in no orbital, as between the atoms. Most metals' empty p shells aren't projected on, so their neighbours' counts and shares take in part of that weight.", "The empty d shell of Ba is projected on for the shares, and not for the counts.", "The d shell of Ba is wide enough to take in part of the neighbours' states, so its weight at the Fermi level can be too high.", "These states are calculated without spin–orbit coupling, which would split Ba 5p and Sb 5p."], "structure": {"cell": {"a": 4.58, "c": 21.191}, "sites": [["Ba", "4e", 0, 0, 0.1334], ["Pd", "4c", 0, 0.5, 0], ["Pd", "4e", 0, 0, 0.2933], ["Sb", "4e", 0, 0, 0.4289], ["P", "4d", 0, 0.5, 0.25]], "relaxed_in": "r²SCAN", "starting_structure": "a calculated one, made by putting other elements into a structure from the Materials Project or the Crystallography Open Database and relaxing it with the learned potential PET-OMat"}, "values": {"filled_shells": {"Ba 5p": {"electrons_per_atom": 6.0, "centre_eV": -13.24, "lower_mark_eV": -13.5, "upper_mark_eV": -11.7}, "Pd 4d": {"electrons_per_atom": 9.3, "centre_eV": -3.05, "lower_mark_eV": -5.0, "upper_mark_eV": -1.4}, "Sb 5s": {"electrons_per_atom": 1.7, "centre_eV": -9.46, "lower_mark_eV": -11.2, "upper_mark_eV": -4.8}, "Sb 5p": {"electrons_per_atom": 3.8, "centre_eV": -2.89, "lower_mark_eV": -5.6, "upper_mark_eV": -0.5}, "P 3p": {"electrons_per_atom": 3.8, "centre_eV": -3.35, "lower_mark_eV": -6.0, "upper_mark_eV": -0.8}}, "states_at_the_fermi_level_per_eV_per_atom": 0.36, "mean_states_per_eV_per_atom_in_ranges_from_the_fermi_level": {"−1.5 to 0 eV": 0.6, "−0.3 to 0 eV": 0.39, "0 to 0.3 eV": 0.42, "0 to 1.5 eV": 0.26}, "shares_at_the_fermi_level_percent": {"Pd 4d": 30, "Sb 5p": 25, "P 3p": 23, "Ba 5d": 14, "Sb 5s": 1, "the rest": 8}, "states_at_the_fermi_level_per_eV_per_atom_of_its_element": {"Ba 5d": 0.25, "Pd 4d": 0.27, "Sb 5s": 0.011, "Sb 5p": 0.45, "P 3p": 0.41}}, "ground_state": {"method": "r²SCAN", "program": "our DFT code", "energy_above_hull_meV_per_atom": 31, "magnetic_order": "none"}, "notes_on_the_results": {"notes": ["Within 1.5 eV of the Fermi level the density of states, per eV and atom and averaged over about 0.1 eV, is highest (0.70) at −1.20 eV. Within 1.5 eV of the Fermi level it is lowest (0.17) at +0.50 eV."]}, "run_times": {"this_property": ["Our DFT code, r²SCAN single point with density of states, 2 runs (10 atoms, 8×8×8 k-mesh, 15×15×15 k-mesh for the density of states): 36 to 37 s each on 16 vCPUs (AMD EPYC).", "Of these, the runs added for the analysis of the shells (methods run: r²SCAN) used 9.6 vCPU-minutes.", "Of these, the runs added for the analysis of the Fermi level (methods run: r²SCAN) used 9.9 vCPU-minutes.", "A calculation may also rest on runs that weren't added for it."]}}